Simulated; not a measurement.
{"formula": "Cs2Ce2NpS6", "space_group": "C2/m", "property": "Bader charges", "method": {"name": "r²SCAN+rVV10, with Bader's analysis of the density", "program": "our DFT code", "known_error": "In our tests on over 100 crystals, our DFT code's and VASP's mean charges of an element differed by 0.01 e in the median, and by about 0.3 e at most, in perchlorates, where our DFT code's match a calculation with all the electrons."}, "notes": ["A Bader charge is not an oxidation state: in a salt it's usually smaller, and in an alloy it also counts how the atoms share the space.", "Our own script averages the atoms' charges, and gives any maximum of the density on a bond between two like atoms of a non-metal or metalloid to those atoms.", "The values leave out spin–orbit coupling.", "The remaining notes are on the crystal's structure and ground state.", "r²SCAN leaves the 4f electron of trivalent Ce at the Fermi level, which can make an insulator a metal. A partly filled 4f shell has several states in r²SCAN, and a calculation can end in one that is up to 0.1 eV per atom above the lowest.", "A partly filled 5f shell has several states in r²SCAN, and a calculation can end in one that is up to 0.1 eV per atom above the lowest, with another gap and another ranking of the magnetic orders.", "The ground state's moments on neptunium are the spins alone, without the orbital moments that spin–orbit coupling brings. The real moments on neptunium, and their order, may be quite different, or they may vanish.", "r²SCAN puts the filled 5f levels of neptunium too high and the empty ones too low, so the real gap may be much wider than r²SCAN's.", "r²SCAN+rVV10 can choose the wrong magnetic order, or give one to a crystal that really has none."], "caution": "The crystal's structure or ground state is in some doubt; see the notes after the results.", "values": {"mean_charges_e": {"Cs": 0.82, "Ce": 1.89, "Np": 2.05, "S": -1.24}, "mean_basin_volumes_Å3": {"Cs": 38.4, "Ce": 20.6, "Np": 19.5, "S": 34.3}}, "structure": {"cell": {"a": 7.218, "b": 12.432, "c": 8.489, "beta": 106.76}, "sites": [["Cs", "4g", 0, 0.1704, 0], ["Ce", "4h", 0, 0.3341, 0.5], ["Np", "2c", 0, 0, 0.5], ["S", "4i", 0.2557, 0, 0.3197], ["S", "8j", 0.2203, 0.1607, 0.6798]], "relaxed_in": "r²SCAN+rVV10", "starting_structure": "a calculated one from the Alexandria database"}, "ground_state": {"method": "r²SCAN+rVV10", "program": "our DFT code", "energy_above_hull_meV_per_atom": 10, "magnetic_order": "ferromagnetic", "kind_of_order_is_decided_in_this_method": false}, "notes_on_the_results": {"notes": ["The basins leave out 6% of the cell, where the density is under 0.001 electrons per bohr³.", "The remaining notes are on the crystal's structure and ground state.", "The magnetic order is undecided, since the lowest states are too close to rank with confidence."]}, "run_times": {"this_property": ["Our DFT code, r²SCAN+rVV10 single point with Bader charges (11 atoms, 144 k-points, spin-polarised): 2.2 min on 16 vCPUs (Intel Xeon)."]}}